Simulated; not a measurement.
{"formula": "La2Cu2Si", "space_group": "Cmmm", "property": "Bader charges", "method": {"name": "r²SCAN, with Bader's analysis of the density", "program": "our DFT code", "known_error": "In our tests on over 100 crystals, our DFT code's and VASP's mean charges of an element differed by 0.01 e in the median, and by about 0.3 e at most, in perchlorates, where our DFT code's match a calculation with all the electrons."}, "notes": ["A Bader charge is not an oxidation state: in a salt it's usually smaller, and in an alloy it also counts how the atoms share the space.", "Our own script averages the atoms' charges, and gives any maximum of the density on a bond between two like atoms of a non-metal or metalloid to those atoms.", "Electrons between the atoms, as in an electride, count as an atom's unless the density has a maximum there."], "values": {"mean_charges_e": {"La": 1.34, "Cu": -0.68, "Si": -1.31}, "mean_basin_volumes_Å3": {"La": 22.5, "Cu": 19.1, "Si": 27.1}}, "structure": {"cell": {"a": 4.14, "b": 13.324, "c": 3.997}, "sites": [["La", "4i", 0, 0.1158, 0], ["Cu", "4j", 0, 0.3026, 0.5], ["Si", "2c", 0.5, 0, 0.5]], "relaxed_in": "r²SCAN", "starting_structure": "a guess, made by putting other elements into a known structure and scaling its cell"}, "ground_state": {"method": "r²SCAN", "program": "our DFT code", "energy_above_hull_meV_per_atom": 103, "magnetic_order": "none"}, "notes_on_the_results": {"notes": ["The remaining notes are on the crystal's structure and ground state.", "Another structure of this formula, one from Alexandria in space group C2/m, lies 42 meV per atom below the crystal."]}, "run_times": {"this_property": ["Our DFT code, r²SCAN single point with Bader charges (5 atoms, 768 k-points): 22 s on 4 vCPUs (AMD EPYC)."]}}